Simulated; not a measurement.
{"conductor": "PtAl2 (fluorite)", "space_group": "Fm-3m (225)", "shape": "a free-standing (110) film", "atoms_in_the_bare_cut's_repeat": "Al4Pt2", "nominal_thickness_nm_at_r²SCAN's_lattice": 0.42, "series": ["The (110) films of PtAl2 (fluorite)"], "about": "The ballistic conductance counts the channels that are open along the current, with the atoms at rest. It's the most that this perfect periodic structure could pass, with ideal contacts, and isn't a resistivity: a real line conducts far less once it's longer than a mean free path, and roughness can scatter its surface's states most.", "method": "Plane-wave PAW DFT in VASP, in r²SCAN, PBEsol, RPBE and PBEsol+SOC, at 450 eV, with the datasets Al and Pt, about 15 Å of vacuum and no dipole correction. The structure is r²SCAN's, and in PBEsol and RPBE it's scaled evenly to that method's own bulk volume, without being relaxed again. PBEsol+SOC adds spin–orbit coupling to PBEsol's converged potential, without further self-consistency. The self-consistent run, which gives the work function, has a Gaussian smearing of 0.06 eV, and k-points that span 60 Å or more. In its fixed potential we took the bands and their slopes at 640 k-points in r²SCAN, on a mesh that is 3 times as fine near the Fermi level. Our own script then continued each level linearly across its cell of that mesh, found the chemical potential at 300 K, and averaged the number of open channels over the electrons' energies. The bulk's values are calculated likewise, along the same direction. The nominal thickness is that of a layer that holds the conductor's atoms at the bulk's mean volume for an atom. The excess energy is at 0 K, over as much of the bulk crystal as its atoms make. 1 fΩ m² is 10⁻¹⁵ Ω m², and one quantum is 77.5 µS.", "structure_found_by": "It's a flat cut through the crystal. It keeps r²SCAN's bulk lattice along its plane, in the shortest repeat. PBEsol relaxed all its atoms, both as cut and from a shaken start with no symmetry. The shaken one ended no lower, to within 4 meV, so r²SCAN then relaxed the other. Longer repeats and other packings weren't searched, so it needn't be the lowest form, and a real film might reconstruct or break up. r²SCAN's relaxation has 0.1 eV of smearing, and k-points that span 40 Å or more. With those it also tried a start with parallel moments and one with mixed signs. No moment of 0.1 μB stayed that lowers the cell by 3 meV, so the final runs start with no spin.", "tests": "Our sums gave free electrons' exact conductance within 1% in one, two and three dimensions, but they can miscount at a node or a small gap, usually upwards, unless the mesh there is very fine. Several metals' bulk conductances are within about 1% of those that a second code, our DFT code, gave by another method, and CoSi's and CuAl2's within 3%. A finer mesh moved most tested bulks' by at most about 1%. In seven films, of Cu, Ru, Mo, NiAl, MoP, CoSi and NbAs, a cutoff of 600 eV, 5 Å more vacuum, denser k-points or a finer mesh for the bands moved r²SCAN's conductance by at most 1.1%, its excess energy by 0.4% and its work function by 0.03 eV (0.7%). ", "lab_check": "The conductance hasn't been checked against measurements. The work functions missed our check, on 24 clean faces of ten elements, in films of 1.5 nm or more, against Derry, Kern and Worth's recommended values (as arXiv:1902.07811 quotes them). On average r²SCAN's were 0.28 eV (5.9%) off, PBEsol's 0.20 eV (4.2%) and RPBE's 0.41 eV (8.7%), mostly too low, where our mark was 5%. Their changes between faces were 38 to 43% off, against a mark of 35%, though about 89% had the right sign.", "results": {"r²SCAN": {"ballistic_conductance_along": {"[1-10]": {"in_quanta_of_2e2_over_h_per_nm_of_width": 5.9, "per_area_of_the_cross_section_per_fOhm_m2": 1.1, "the_bulk's_per_fOhm_m2": 0.89, "over_the_bulk's": 1.23, "quanta_with_the_chemical_potential_shifted_by_eV": {"-0.2": 4.86, "-0.1": 4.58, "+0.1": 5.42, "+0.2": 4.68}, "conductivity_over_the_bulk's_if_all_states_had_one_lifetime": 0.837}, "[001]": {"in_quanta_of_2e2_over_h_per_nm_of_width": 6.22, "per_area_of_the_cross_section_per_fOhm_m2": 1.16, "the_bulk's_per_fOhm_m2": 0.921, "over_the_bulk's": 1.25, "quanta_with_the_chemical_potential_shifted_by_eV": {"-0.2": 4.8, "-0.1": 4.94, "+0.1": 6.14, "+0.2": 4.99}, "conductivity_over_the_bulk's_if_all_states_had_one_lifetime": 0.818}}, "density_of_states_at_the_chemical_potential_per_eV_and_atom_of_the_conductor": 0.944, "the_bulk's_density_of_states": 0.376, "work_function_eV": 4.53, "excess_energy_eV_per_atom": 0.797, "excess_energy_per_nominal_surface_J_m2": 1.56}, "PBEsol": {"lengths_scaled_by": 0.9993, "ballistic_conductance_along": {"[1-10]": {"in_quanta_of_2e2_over_h_per_nm_of_width": 5.76, "per_area_of_the_cross_section_per_fOhm_m2": 1.07, "the_bulk's_per_fOhm_m2": 0.89, "over_the_bulk's": 1.2, "quanta_with_the_chemical_potential_shifted_by_eV": {"-0.2": 4.83, "-0.1": 4.55, "+0.1": 5.46, "+0.2": 4.61}, "conductivity_over_the_bulk's_if_all_states_had_one_lifetime": 0.821}, "[001]": {"in_quanta_of_2e2_over_h_per_nm_of_width": 6.2, "per_area_of_the_cross_section_per_fOhm_m2": 1.15, "the_bulk's_per_fOhm_m2": 0.922, "over_the_bulk's": 1.25, "quanta_with_the_chemical_potential_shifted_by_eV": {"-0.2": 4.89, "-0.1": 5.04, "+0.1": 5.96, "+0.2": 4.87}, "conductivity_over_the_bulk's_if_all_states_had_one_lifetime": 0.813}}, "density_of_states_at_the_chemical_potential_per_eV_and_atom_of_the_conductor": 0.979, "the_bulk's_density_of_states": 0.392, "work_function_eV": 4.51, "excess_energy_eV_per_atom": 0.802, "excess_energy_per_nominal_surface_J_m2": 1.57}, "RPBE": {"lengths_scaled_by": 1.0129, "ballistic_conductance_along": {"[1-10]": {"in_quanta_of_2e2_over_h_per_nm_of_width": 5.4, "per_area_of_the_cross_section_per_fOhm_m2": 0.99, "the_bulk's_per_fOhm_m2": 0.865, "over_the_bulk's": 1.14, "quanta_with_the_chemical_potential_shifted_by_eV": {"-0.2": 4.7, "-0.1": 4.47, "+0.1": 5.44, "+0.2": 4.59}, "conductivity_over_the_bulk's_if_all_states_had_one_lifetime": 0.773}, "[001]": {"in_quanta_of_2e2_over_h_per_nm_of_width": 5.79, "per_area_of_the_cross_section_per_fOhm_m2": 1.06, "the_bulk's_per_fOhm_m2": 0.899, "over_the_bulk's": 1.18, "quanta_with_the_chemical_potential_shifted_by_eV": {"-0.2": 4.86, "-0.1": 5.02, "+0.1": 5.64, "+0.2": 4.65}, "conductivity_over_the_bulk's_if_all_states_had_one_lifetime": 0.79}}, "density_of_states_at_the_chemical_potential_per_eV_and_atom_of_the_conductor": 0.971, "the_bulk's_density_of_states": 0.403, "work_function_eV": 4.34, "excess_energy_eV_per_atom": 0.659, "excess_energy_per_nominal_surface_J_m2": 1.25}, "PBEsol+SOC": {"lengths_scaled_by": 0.9993, "ballistic_conductance_along": {"[1-10]": {"in_quanta_of_2e2_over_h_per_nm_of_width": 4.47, "per_area_of_the_cross_section_per_fOhm_m2": 0.832, "the_bulk's_per_fOhm_m2": 0.857, "over_the_bulk's": 0.971, "quanta_with_the_chemical_potential_shifted_by_eV": {"-0.2": 3.79, "-0.1": 3.07, "+0.1": 4.49, "+0.2": 4.14}, "conductivity_over_the_bulk's_if_all_states_had_one_lifetime": 0.711}, "[001]": {"in_quanta_of_2e2_over_h_per_nm_of_width": 4.47, "per_area_of_the_cross_section_per_fOhm_m2": 0.83, "the_bulk's_per_fOhm_m2": 0.869, "over_the_bulk's": 0.955, "quanta_with_the_chemical_potential_shifted_by_eV": {"-0.2": 3.6, "-0.1": 3.27, "+0.1": 5.0, "+0.2": 4.61}, "conductivity_over_the_bulk's_if_all_states_had_one_lifetime": 0.538}}, "density_of_states_at_the_chemical_potential_per_eV_and_atom_of_the_conductor": 0.844, "the_bulk's_density_of_states": 0.395}}, "agreement_on_the_conductance_per_area": {"[1-10]": {"range_across_methods_as_percent_of_their_mean": 26, "it_is": "within 3% of the bulk's in at least one method"}, "[001]": {"range_across_methods_as_percent_of_their_mean": 31, "it_is": "above the bulk's in some methods, and below it in others"}}, "inside_the_film": {"about": "In r²SCAN. The shares of the conductance along [1-10] weigh each state by its projections on the atoms' spheres, which favour d orbitals.", "layers": 2, "spacings_of_the_top_layers_in_the_bulk_and_here_A": [[2.086, 1.89]], "percent_of_the_conductance_by_layer_from_the_top": [["Al2Pt", 50.0], ["Al2Pt", 50.0]]}, "structure_in_r²SCAN": {"repeat_A": [[4.172, 0.0, 0.0], [0.0, 5.9, 0.0]], "currents'_directions": {"[1-10]": [1.0, 0.0, 0.0], "[001]": [0.0, 1.0, 0.0]}, "atoms_A": [["Pt", 0.0, 5.9, 7.634], ["Al", 2.086, 1.385, 7.591], ["Al", 2.086, 4.515, 7.591], ["Pt", 2.086, 2.95, 9.466], ["Al", 0.0, 4.335, 9.509], ["Al", 0.0, 1.565, 9.509]]}, "run_times": ["r²SCAN relaxation of a bulk crystal, in VASP, 2 runs (3 atoms): 27 to 54 s each on 16 vCPUs (Intel Xeon).", "r²SCAN bands of a bulk crystal, in VASP (3 atoms): 103 s on 32 vCPUs (Intel Xeon).", "PBEsol relaxation of a bulk crystal, in VASP, 2 runs (3 atoms): 10 to 24 s each on 16 vCPUs (Intel Xeon).", "PBEsol bands of a bulk crystal, in VASP (3 atoms): 41 s on 32 vCPUs (AMD EPYC).", "RPBE relaxation of a bulk crystal, in VASP, 2 runs (3 atoms): 9 to 19 s each on 16 vCPUs (AMD EPYC, Intel Xeon).", "RPBE bands of a bulk crystal, in VASP (3 atoms): 67 s on 32 vCPUs (AMD EPYC).", "PBEsol bands with spin–orbit coupling of a bulk crystal, in VASP (3 atoms): 295 s on 32 vCPUs (Intel Xeon).", "PBEsol relaxation of a film, in VASP, 2 runs (6 atoms): 85 to 186 s each on 16 vCPUs (AMD EPYC).", "r²SCAN relaxation of a film, in VASP (6 atoms): 338 s on 16 vCPUs (Intel Xeon).", "r²SCAN single point of a film, in VASP, 2 runs (6 atoms): 274 to 408 s each on 16 vCPUs (AMD EPYC).", "r²SCAN bands of a film, in VASP (6 atoms): 1,393 s on 16 vCPUs (AMD EPYC).", "r²SCAN single point of a bulk crystal, in VASP (3 atoms): 194 s on 16 vCPUs (Intel Xeon).", "PBEsol bands of a film, in VASP (6 atoms): 842 s on 16 vCPUs (Intel Xeon).", "PBEsol single point of a bulk crystal, in VASP (3 atoms): 68 s on 16 vCPUs (AMD EPYC).", "RPBE bands of a film, in VASP (6 atoms): 677 s on 16 vCPUs (AMD EPYC).", "RPBE single point of a bulk crystal, in VASP (3 atoms): 63 s on 16 vCPUs (AMD EPYC).", "PBEsol bands with spin–orbit coupling of a film, in VASP (6 atoms): 4,518 s on 16 vCPUs (AMD EPYC)."]}